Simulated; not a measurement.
{"formula": "Sr2Ti3O8", "space_group": "C2/m", "property": "core-level shift in X-ray photoemission", "of": {"line": "Ti 2p", "reference": "titanium, in space group 194"}, "method": {"name": "r²SCAN without spin–orbit coupling, with a core electron taken out of one atom in a supercell of 78 atoms, and the valence electrons relaxed (ΔSCF). Our own script subtracts the reference crystal's result", "program": "VASP 6.6.1, with our DFT code and pydefect 0.10.1 for a charged supercell's images", "known_error": "In our tests on 16 lines of oxides with a gap, 11 shifts were 0.4 to 1.5 eV above the measured ones, by 1.1 on average, and the others, which were Ti's and those of the narrow-gap Bi₂O₂Se, were up to 0.8 below them."}, "notes": ["The hole leaves the supercell charged. The screening part includes a correction of +0.47 eV for its periodic images, with the electrons' permittivity of 3.6 to 4.8 that our DFT code gives in r²SCAN.", "Counted from the valence band's top, as the known error's measurements of such crystals are too, a shift tells as much of that top as of the atom's charge. Counted from the Fermi level, as most spectra are, the line would lie higher by up to that top's real distance from the conduction band. The top is r²SCAN's, whose error differs between kinds of state, so a small shift between two crystals with unlike tops may be the functional's.", "The sites of Ti are numbered as the structure lists them, and a value without a site is the mean over its atoms.", "A positive shift is a higher binding energy than the reference's. The initial-state part is from the level's depth in the ground state, and the screening part is positive where the hole is screened less well than in the reference. Satellites, vibrations and surfaces are left out.", "The level's depth is from the crystal's own cell, and the screening part from two runs of the supercell with the same settings, with the hole and without. There the hole's atom is a species of its own, and the others may have softer PAW files.", "The reference was calculated at its measured structure.", "The remaining notes are on the crystal's structure and ground state.", "In a wide-gap oxide of Ti, V, Nb, Ta, Mo or W, the gap in r²SCAN is typically 0 to 15% below the measured edge of absorption, by our tests."], "values": {"binding_energy_from_the_valence_band_top_eV": 455.23, "binding_energy_shift_eV": 1.43, "initial_state_part_eV": -0.52, "screening_part_eV": 1.95, "binding_energy_from_the_valence_band_top_by_site_eV": {"Ti1": 455.21, "Ti2": 455.24}, "binding_energy_shift_by_site_eV": {"Ti1": 1.41, "Ti2": 1.44}, "initial_state_part_by_site_eV": {"Ti1": -0.6, "Ti2": -0.49}, "screening_part_by_site_eV": {"Ti1": 2.01, "Ti2": 1.92}, "counted_from": "the valence band's top", "reference_counted_from": "the Fermi level"}, "structure": {"cell": {"a": 11.724, "b": 6.137, "c": 5.12, "beta": 110.07}, "sites": [["Sr", "4i", 0.2758, 0, 0.832], ["Ti", "2a", 0, 0, 0], ["Ti", "4h", 0, 0.2652, 0.5], ["O", "4i", 0.0947, 0, 0.3994], ["O", "4i", 0.3988, 0, 0.5316], ["O", "8j", 0.0961, 0.2176, 0.8861]], "relaxed_in": "r²SCAN", "starting_structure": "a calculated one, made by putting other elements into a structure from the Materials Project or the Crystallography Open Database and relaxing it with the learned potential PET-OMat"}, "ground_state": {"method": "r²SCAN", "program": "our DFT code", "energy_above_hull_meV_per_atom": 46, "magnetic_order": "none"}, "run_times": {"this_property": ["Our DFT code, r²SCAN DFPT permittivity and Born charges with their ground state (13 atoms, 60 k-points, further k-points of its own for the field's response): 15 s on 16 vCPUs (AMD EPYC).", "pydefect, image-charge correction: 2 s on 4 vCPUs (AMD EPYC).", "Its runs, timed or not, include those on its reference."]}}